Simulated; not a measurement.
{"formula": "Ag3TaF8", "space_group": "C222", "property": "effective masses", "method": {"name": "r²SCAN+rVV10 without spin–orbit coupling or phonons, as the bare bands' conductivity masses, averaged over each edge's carriers at 300 K", "program": "The DFT code and BoltzTraP2 26.3.1"}, "notes": ["A carrier's mass is the harmonic mean over directions.", "The distance to the next band is the least at one k-point, among the states within 0.1 eV of the edge.", "Spin–orbit coupling on its heavy atoms can change the masses markedly.", "Values are capped at 50 mₑ. A heavier mass is only rough, and the interpolation's noise can make it far too light.", "Coordinates of k are in the reciprocal axes of the conventional cell.", "The remaining notes are on the crystal's structure and ground state.", "r²SCAN+rVV10 puts Cu's and Ag's filled d levels too high, so such a compound's gap is typically 1 to 2 eV too narrow, and can close."], "caution": "Some of these results are doubtful; see the notes after them.", "structure": {"cell": {"a": 5.731, "b": 7.6, "c": 9.123}, "sites": [["Ag", "2a", 0, 0, 0], ["Ag", "4k", 0.25, 0.25, 0.8046], ["Ta", "2d", 0, 0, 0.5], ["F", "4g", 0, 0.2771, 0], ["F", "4h", 0, 0.2487, 0.5], ["F", "8l", 0.2298, -0.0018, 0.6526]], "relaxed_in": "r²SCAN+rVV10", "starting_structure": "a calculated one from the Alexandria database"}, "values": {"electron_mass_mₑ": 0.84, "electron_masses_by_direction_mₑ": {"along b": 0.64, "along a": 0.88, "along c": 1.1}, "electron_density_of_states_mass_mₑ": 0.84, "effective_density_of_conduction_states_at_300_K_per_cm3": 1.9e+19, "conduction_bottom_at": "Γ", "distance_to_the_next_conduction_band_eV": 1.54, "hole_mass_mₑ": 7.2, "hole_masses_by_direction_mₑ": {"along a": 3.1, "along c": 11, "along b": "over 50"}, "hole_density_of_states_mass_mₑ": 12, "effective_density_of_valence_states_at_300_K_per_cm3": 1.1e+21, "valence_top_at": "zone-boundary point k = (0, 1, 0)", "distance_to_the_next_valence_band_eV": 0.19}, "ground_state": {"method": "r²SCAN+rVV10", "program": "dft", "energy_above_hull_meV_per_atom": 161, "magnetic_order": "none"}, "notes_on_the_results": {"notes": ["The valence band comes within 0.02 eV of its top at Γ too.", "Holes, whose edge lies at the zone-boundary point k = (0, 1, 0): 3.14 mₑ along a, 10.6 along c and 160 along b, with a harmonic mean of 7.16. Their band comes within 0.02 eV of that edge at Γ, where the gap counts as direct. Their density-of-states mass, with all bands and valleys, is 12.2 mₑ. At the edge's own wavevector, the next band lies 0.36 eV lower. Among the states within 0.1 eV of the edge, that vertical distance falls to about 0.19 eV.", "The gap of these bands, 1.94 eV, is well under HSE06's with spin–orbit coupling, 3.32, so their edges may be other states than the real ones, or have other shapes.", "The remaining notes are on the crystal's structure and ground state.", "The crystal's relaxation moved far from the starting structure.", "The crystal's strongest bonds, judged by their lengths, formed layers before its relaxation, and now form a three-dimensional network.", "The crystal lies 161 meV per atom above another structure of this formula, one built by analogy with a form of Na₃TaF₈, in space group C2/c."], "on_the_method": {"known_error": "We have no test on bands as narrow as its holes', whose masses depend strongly on the functional, and whose real carriers often hop as small polarons."}}, "run_times": {"this_property": ["r²SCAN+rVV10 single point with band energies, 5 runs (12 atoms, 48 k-points): from 8 s (bands at 60 k-points) to 30 s (bands at 320 k-points) on 16 vCPUs (AMD EPYC), summing to 87 s.", "r²SCAN+rVV10 single point with band energies (12 atoms, 48 k-points, bands at 1 k-point): 12 s on 4 vCPUs (AMD EPYC).", "BoltzTraP2, band interpolation and Boltzmann transport (12 atoms, 4 bands, 370 irreducible k-points): 4 s on 4 vCPUs (AMD EPYC).", "Together these used 24 vCPU-minutes."]}}